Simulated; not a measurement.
{"formula": "SrAgRhF6", "space_group": "P312", "property": "dielectric response", "method": {"name": "r²SCAN perturbation theory, at 0 K", "program": "dft"}, "notes": ["The indices and the reflectance, at normal incidence, hold well below the gap and above the vibrations, and the polarisability is by Clausius and Mossotti's relation. A single permittivity is a mean over directions, and the single index and the reflectance follow from the mean electronic permittivity. The principal indices are listed lowest first, and the birefringence is their spread.", "Tensors have x along a and y in the plane of a and b, and a Born tensor is that of the atom at its site's listed position, with a row for each direction of the field.", "The listed frequencies are harmonic, at Γ and transverse, with each degenerate set given once, and a negative one is imaginary. Stability away from Γ wasn't calculated.", "The remaining notes are on the crystal's structure and ground state.", "r²SCAN puts Cu's and Ag's filled d levels too high, so such a compound's gap is typically 1 to 2 eV too narrow, and can close."], "caution": "Some of these results are doubtful; see the notes after them.", "structure": {"cell": {"a": 5.774, "c": 4.96}, "sites": [["Ag", "1a", 0, 0, 0], ["Sr", "1d", "1/3", "2/3", 0.5], ["Rh", "1e", "2/3", "1/3", 0], ["F", "6l", 0.3882, 0.0447, 0.7728]], "relaxed_in": "r²SCAN", "starting_structure": "a calculated one from the Alexandria database"}, "values": {"static_permittivity": null, "electronic_permittivity": 2.54, "ionic_permittivity": null, "refractive_index": 1.59, "principal_refractive_indices": [1.539, 1.621, 1.621], "birefringence": 0.082, "reflectance_below_the_gap": 0.052, "electronic_polarisability_Å3_per_formula_unit": 11.6, "static_permittivity_tensor": null, "electronic_permittivity_tensor": [[2.63, 0, 0], [0, 2.63, 0], [0, 0, 2.37]], "born_charges_e": [{"site": "Ag", "mean": 1.32, "tensor": [[1.56, 0, 0], [0, 1.56, 0], [0, 0, 0.82]]}, {"site": "Sr", "mean": 2.67, "tensor": [[2.63, 0, 0], [0, 2.63, 0], [0, 0, 2.76]]}, {"site": "Rh", "mean": 2.58, "tensor": [[2.7, 0, 0], [0, 2.7, 0], [0, 0, 2.35]]}, {"site": "F", "mean": -1.1, "tensor": [[-0.94, -0.31, -0.07], [-0.28, -1.36, -0.6], [0, -0.61, -0.99]]}], "infrared_active_frequencies_cm-1": [-43, 83, 99, 122, 172, 205, 213, 245, 255, 288, 482, 483, 485], "permittivity_that_each_adds": null, "other_optical_frequencies_cm-1": [221, 316, 528], "highest_polar_longitudinal_frequency_cm-1": 553}, "ground_state": {"method": "r²SCAN", "program": "dft", "energy_above_hull_meV_per_atom": 49, "magnetic_order": "none"}, "notes_on_the_results": {"notes": ["The static permittivity is too unsure to count as a result. A vibration at Γ is imaginary, at 43i cm⁻¹, so in r²SCAN the crystal would distort, unless zero-point motion or heat holds it. The ions' response holds only at a minimum. Moving the atoms along the vibration at 43i cm⁻¹ would lower the space group to P3. From the electrons and the real vibrations alone, the static permittivity would be 5.91 in the plane of a and b and 4.54 along c, with a mean of 5.45. That leaves out a polar vibration that came out imaginary or at zero, so a real crystal's value may be far higher for a field along that vibration's dipole.", "The lowest optical vibration's kinetic energy is 46% F, 38% Ag and 13% Rh, and the highest one's 100% F."], "on_the_method": {"known_error": "In our tests against measurements, in r²SCAN, electronic permittivities under 5, in transition metals' compounds, were typically 10% off (4 crystals)."}}, "run_times": {"this_property": ["r²SCAN DFPT Γ-point phonons, permittivity and Born charges with their ground state (9 atoms, 150 k-points, further k-points of its own for the field's response): 29 s on 16 vCPUs (AMD EPYC)."]}}